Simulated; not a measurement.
{"formula": "Y12MgFe6", "space_group": "Im-3", "property": "orbital make-up of the electronic states", "method": {"name": "r²SCAN, with Löwdin's projections of the states", "program": "our DFT code", "known_error": "In our tests on 61 crystals, our DFT code and VASP agreed within 0.05 eV on a centre and 1 point on a share nine times in ten, but another choice of orbitals often changes a share by 10 to 60% of itself, and typically moves a centre by 0.1 eV, or by 0.3 for an early metal's d and 0.7 for a metal's p."}, "notes": ["Our DFT code projects the states on free atoms' orbitals, made orthogonal by Löwdin's method, and our own script averages over energy, so counts and shares are approximate.", "A shell's centre is the mean energy of the middle 80% of its filled states, over all its element's atoms, and its marks are the means around their 10% and 90% points. Its count includes its share of the bonds, so a formally empty shell has one too.", "Energies are from the Fermi level, and states are counted down to −12 eV, or −17 for Y 4d. A shell may have gaps between its marks, so its centre is a mean and needn't be a level. Weight in a distant band can pull a mark far out, and the centre too.", "Densities of states are of both spins, and are converged to about 5%, except beside narrow peaks and in dips. Those at the Fermi level are averaged over about 0.1 eV, so beside a steep edge they take in its tail.", "The rest of the states lies in shells that aren't named, such as most elements' outer s, or in no orbital, as between the atoms. Most metals' empty p shells aren't projected on, so their neighbours' counts and shares take in part of that weight.", "The d shell of Y is wide enough to take in part of the neighbours' states, so its weight in the filled states and at the Fermi level can be too high.", "The remaining notes are on the crystal's structure and ground state.", "r²SCAN puts the magnetic metals Cr, Fe and Co too low in energy beside many of their compounds, so one that has been made can seem unstable, most of all where that element is among its competing phases.", "r²SCAN can give a metal moments that are too large, or that the real one lacks, and can choose the wrong order."], "structure": {"cell": {"a": 9.891}, "sites": [["Y", "24g", 0, 0.1936, 0.2983], ["Mg", "2a", 0, 0, 0], ["Fe", "12e", 0.1107, 0, 0.5]], "relaxed_in": "r²SCAN", "starting_structure": "a calculated one from the Alexandria database"}, "values": {"filled_shells": {"Y 4d": {"electrons_per_atom": 2.1, "centre_eV": -1.33, "lower_mark_eV": -3.0, "upper_mark_eV": -0.2}, "Fe 3d": {"electrons_per_atom": 6.8, "centre_eV": -2.2, "lower_mark_eV": -3.5, "upper_mark_eV": -0.8}}, "states_at_the_fermi_level_per_eV_per_atom": 0.94, "mean_states_per_eV_per_atom_in_ranges_from_the_fermi_level": {"−1.5 to 0 eV": 1.08, "−0.3 to 0 eV": 0.92, "0 to 0.3 eV": 1.01, "0 to 1.5 eV": 1.14}, "shares_at_the_fermi_level_percent": {"Y 4d": 65, "Fe 3d": 17, "the rest": 17}, "states_at_the_fermi_level_per_eV_per_atom_of_its_element": {"Y 4d": 0.98, "Fe 3d": 0.51}}, "ground_state": {"method": "r²SCAN", "program": "our DFT code", "energy_above_hull_meV_per_atom": 94, "magnetic_order": "ferromagnetic"}, "notes_on_the_results": {"notes": ["Within 1.5 eV of the Fermi level the density of states, per eV and atom and averaged over about 0.1 eV, is highest (1.86) at −0.90 eV. It stays above half of that from −1.13 to −0.58 eV. Within 1.5 eV of the Fermi level it is lowest (0.43) at +0.60 eV."]}, "run_times": {"this_property": ["Our DFT code, r²SCAN single point with density of states (19 atoms, 5×5×5 k-mesh, 10×10×10 k-mesh for the density of states, spin-polarised): 1.7 min on 16 vCPUs (Intel Xeon)."]}}